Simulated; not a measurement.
{"material": "Hf₃Si₂ on β-Ga₂O₃(001)", "family": "contacts to zinc oxide and gallium oxide", "design": {"semiconductor": "beta-Ga2O3", "face": "(001)", "contact": "Hf3Si2"}, "name": "Hf₃Si₂ on β-Ga₂O₃(001)", "semiconductor": "beta-Ga2O3", "semiconductor_face": "(001)", "contact": "Hf3Si2", "contact_structure": "U₃Si₂ type", "contact_space_group": "P4/mbm", "spin": "none, so any magnetic order is left out", "terminating_element": null, "segregated_element": null, "method": "Periodic cells of alternating semiconductor and contact, each with two interfaces and its own orientation of the contact, which takes the strain. The learned potential PET-MAD chose each cell's endings and arrangement. The DFT code then relaxed all but the semiconductor's middle in r²SCAN (PAW, 480 eV). A barrier joins r²SCAN's Fermi level to the bulk's HSE06 band edges through the electrostatic potential in that middle. It and the interface energy are means of the cell's two interfaces. The interface energy is against the bulk semiconductor and the strained contact, whose strain energy is the learned potential's, at the chemical potentials given, which are in the middle of any range that is left free, and against the pure element for any added atoms. That with no reservoir has each cell at the potentials that favour it least, of those that the two crystals allow. A relaxation has settled once its forces are under 0.12 eV/Å and the next step promises under 0.03 eV, or once they are under 0.35 eV/Å and two steps have gained under 0.03 eV.", "check_against_measurements": {"summary": "This method failed its comparison with measurements on such contacts. Against published electron barriers of 28 contacts on ZnO and β-Ga₂O₃, it was 0.57 eV off (root mean square), and 0.28 eV too low on average. The difference between two contacts was 0.75 eV off, which is worse than the 0.25 eV of predicting none, as it makes barriers vary with the metal far more than measured ones do. Compounds and interface energies are unchecked. That comparison came before the search was made to favour stoichiometric faces, and a rerun of most of its cases was still worse than predicting none. The calculated gaps of ZnO and β-Ga₂O₃ are only 2.50 and 4.19 eV, against a measured 3.35 (as quoted in Allen's thesis, University of Canterbury, 2008) and 4.88 (as quoted by Mock et al., Physical Review B 96, 245205, 2017), so hole barriers are probably too low. So these values are this method's, and aren't known to be a real contact's.", "properties": {}}, "notes": ["every interface is clean and at 0 K; the search lets the outer 3 to 4 Å of each crystal mix, which for a reactive metal can take up most or all of the contact, as that may be only 11 Å thick", "the search is short and can miss the lowest arrangement, and the barriers have no image lowering or band bending", "the k-mesh is shifted to leave out the zone's centre, so states at a band's very edge aren't sampled; a negative barrier means that the Fermi level lies in the band, and its size is rough", "in choosing the cells, any more or less O than a stoichiometric face has was priced at whichever end of the semiconductor's range of chemical potentials favours it least"], "caution": "Some of these results are doubtful; see the notes after them.", "electron_barrier_eV": -0.06, "hole_barrier_eV": 4.24, "hse06_band_gap_eV": 4.19, "interface_energy_J_per_m2": -2.03, "interface_energy_with_no_reservoir_J_per_m2": 0.3, "values_are": "means over the cells", "cells_without_a_result": 0, "barrier_standard_error_eV": 0.31, "barrier_standard_error_is": "from the difference between a cell's two interfaces", "chemical_potentials_against_the_elements_eV": {"Ga": -2.61, "O": -1.74, "Hf": -0.7, "Si": -1.05}, "cells": [{"contact_face": "(110)", "contact_strains_percent": [4.9, -2.1], "area_angstrom2": 74.5, "formula": "Ga64Hf30O106Si16", "electron_barrier_eV": -0.06, "hole_barrier_eV": 4.24, "interface_energy_J_per_m2": -2.03, "rough_electron_barriers_at_the_semiconductors_upper_and_lower_faces_from_the_field_in_its_middle_eV": [-0.37, 0.26], "k_mesh": [4, 4, 1], "largest_force_eV_per_angstrom": 0.094, "relaxation_settled": true, "thickest_mixed_layer_angstrom": 0.6, "contact_atoms": 46, "contact_atoms_over_3.6_angstrom_from_the_semiconductors": 19, "structure_from_the_learned_potential": {"lattice_angstrom": [[4.557, 6.128, 0.0], [-7.596, 6.128, 0.0], [1.782, 2.729, 35.222]], "species": ["Hf", "Hf", "Hf", "Hf", "Si", "Si", "Si", "Si", "Si", "Si", "Hf", "O", "O", "Hf", "Hf", "Hf", "Hf", "Hf", "O", "O", "O", "O", "O", "O", "O", "Ga", "O", "O", "Ga", "O", "O", "Ga", "Ga", "Ga", "Ga", "Ga", "Ga", "O", "O", "O", "O", "O", "O", "O", "O", "Ga", "Ga", "Ga", "Ga", "O", "O", "O", "O", "Ga", "Ga", "Ga", "Ga", "O", "O", "O", "O", "O", "O", "O", "O", "Ga", "Ga", "Ga", "Ga", "O", "O", "O", "O", "Ga", "Ga", "Ga", "Ga", "O", "O", "O", "O", "O", "O", "O", "O", "Ga", "Ga", "Ga", "Ga", "O", "O", "O", "O", "Ga", "Ga", "Ga", "Ga", "O", "O", "O", "O", "O", "O", "O", "O", "Ga", "Ga", "Ga", "Ga", "O", "O", "O", "O", "Ga", "Ga", "Ga", "Ga", "O", "O", "O", "O", "O", "O", "O", "O", "Ga", "Ga", "Ga", "Ga", "O", "O", "O", "O", "Ga", "Ga", "Ga", "Ga", "O", "O", "O", "O", "O", "O", "O", "O", "Ga", "Ga", "Ga", "Ga", "O", "O", "O", "O", "Ga", "Ga", "Ga", "Ga", "O", "O", "O", "O", "O", "O", "O", "O", "Ga", "Ga", "Ga", "Ga", "Ga", "Ga", "O", "O", "O", "O", "Ga", "Ga", "O", "O", "O", "O", "O", "O", "O", "O", "Hf", "Hf", "Hf", "Hf", "O", "Hf", "Hf", "Hf", "Hf", "Si", "Si", "Hf", "Hf", "Si", "Hf", "Si", "Si", "Hf", "Si", "Si", "Si", "Hf", "Hf", "Hf", "Hf", "Hf", "Hf", "Hf", "Hf", "Si", "Si"], "cartesian_positions_angstrom": [[-4.975, 9.059, -15.14], [-4.645, 3.942, -15.093], [-7.266, 6.029, -15.075], [-2.295, 6.954, -15.066], [-1.963, 4.173, -15.024], [2.185, 5.66, -14.948], [-0.051, 2.71, -14.947], [0.446, 7.343, -14.89], [-4.734, 6.604, -13.884], [-2.617, 9.429, -13.866], [0.026, 5.002, -13.119], [-1.685, 6.473, -12.95], [-0.073, 0.291, -12.882], [1.057, 1.913, -12.53], [3.132, 4.928, -12.481], [-2.999, 4.991, -12.462], [-0.506, 8.018, -12.425], [-6.05, 5.012, -12.287], [-1.397, 3.9, -11.86], [1.414, 3.859, -11.723], [-4.501, 3.778, -11.49], [0.079, 6.376, -11.092], [-6.051, 6.394, -10.768], [3.014, 6.048, -10.726], [-3.094, 6.055, -10.697], [-3.013, 9.581, -10.439], [0.06, 2.219, -10.155], [-1.502, 8.32, -10.158], [-1.459, 3.276, -10.13], [-4.466, 8.464, -9.944], [1.588, 8.394, -9.926], [1.58, 3.278, -9.902], [0.01, 9.297, -9.678], [1.495, 6.49, -9.688], [-1.562, 6.474, -9.583], [-4.527, 6.58, -9.518], [-0.029, 0.335, -9.505], [-1.448, 4.646, -8.896], [-2.991, 10.758, -8.828], [1.473, 4.707, -8.819], [-4.571, 4.706, -8.746], [-0.011, 6.762, -8.265], [-6.065, 6.767, -8.166], [3.061, 6.725, -8.16], [-3.015, 6.724, -8.143], [0.002, 4.849, -7.422], [3.057, 4.865, -7.403], [-1.535, 10.985, -7.405], [-3.057, 4.874, -7.353], [-1.482, 9.029, -7.263], [0.004, 2.912, -7.256], [-3.053, 2.926, -7.21], [-4.573, 9.068, -7.192], [-3.034, 8.099, -6.84], [-1.52, 1.935, -6.834], [0.008, 8.018, -6.816], [-6.078, 8.064, -6.798], [-3.031, 11.335, -6.269], [-4.576, 5.232, -6.254], [1.512, 5.22, -6.284], [-1.508, 5.198, -6.29], [0.001, 7.594, -5.062], [-1.521, 1.504, -5.07], [-3.032, 7.635, -5.078], [-6.083, 7.615, -5.05], [-3.038, 10.878, -4.484], [-4.557, 4.751, -4.484], [1.519, 4.751, -4.484], [-1.519, 4.751, -4.484], [0.0, 3.757, -4.196], [-4.557, 9.885, -4.196], [-3.038, 3.757, -4.196], [-1.519, 9.885, -4.196], [0.0, 1.848, -3.866], [-4.557, 7.976, -3.866], [1.519, 7.976, -3.866], [-1.519, 7.976, -3.866], [-3.038, 12.213, -3.178], [-4.557, 6.085, -3.178], [1.519, 6.085, -3.178], [-1.519, 6.085, -3.178], [0.0, 8.141, -2.462], [-1.519, 2.013, -2.462], [-3.038, 8.141, -2.462], [-6.076, 8.141, -2.462], [0.0, 6.251, -1.775], [3.038, 6.251, -1.775], [-3.038, 6.251, -1.775], [-6.076, 6.251, -1.775], [0.0, 4.341, -1.445], [3.038, 4.341, -1.445], [-3.038, 4.341, -1.445], [-1.519, 10.469, -1.445], [0.0, 9.476, -1.156], [-1.519, 3.348, -1.156], [-3.038, 9.476, -1.156], [1.519, 3.348, -1.156], [0.0, 0.476, -0.616], [-4.557, 6.604, -0.616], [1.519, 6.604, -0.616], [-1.519, 6.604, -0.616], [0.0, 9.008, 0.616], [-1.519, 2.88, 0.616], [-3.038, 9.008, 0.616], [1.519, 2.88, 0.616], [0.0, 0.008, 1.156], [-4.557, 6.136, 1.156], [1.519, 6.136, 1.156], [-1.519, 6.136, 1.156], [0.0, 5.143, 1.445], [3.038, 5.143, 1.445], [-3.038, 5.143, 1.445], [-6.076, 5.143, 1.445], [0.0, 3.233, 1.775], [-4.557, 9.361, 1.775], [-3.038, 3.233, 1.775], [-1.519, 9.361, 1.775], [0.0, 1.343, 2.462], [-4.557, 7.471, 2.462], [1.519, 7.471, 2.462], [-1.519, 7.471, 2.462], [0.0, 9.527, 3.178], [-1.519, 3.399, 3.178], [-3.038, 9.527, 3.178], [1.519, 3.399, 3.178], [0.0, 7.636, 3.866], [-1.519, 1.509, 3.866], [-3.038, 7.636, 3.866], [-6.076, 7.636, 3.866], [0.0, 5.727, 4.196], [3.038, 5.727, 4.196], [-3.038, 5.727, 4.196], [-6.076, 5.727, 4.196], [-4.557, 4.734, 4.484], [-1.519, 4.734, 4.484], [-3.038, 10.861, 4.484], [1.519, 4.734, 4.484], [-0.008, 1.83, 5.09], [-4.556, 7.976, 5.076], [1.523, 8.003, 5.076], [-1.515, 8.024, 5.055], [-4.551, 4.308, 6.318], [-1.534, 4.243, 6.271], [-3.023, 10.431, 6.288], [1.508, 4.229, 6.238], [-1.509, 7.589, 6.808], [1.519, 7.565, 6.828], [-0.008, 1.371, 6.844], [-4.548, 7.522, 6.835], [-3.003, 6.555, 7.198], [-0.002, 6.555, 7.182], [-6.07, 6.55, 7.275], [3.008, 6.535, 7.3], [-0.01, 4.601, 7.335], [3.03, 4.561, 7.349], [-3.031, 4.642, 7.418], [-1.513, 10.753, 7.449], [-4.571, 8.877, 8.136], [-1.492, 8.894, 8.173], [-0.021, 2.717, 8.188], [-3.02, 2.765, 8.224], [1.474, 4.744, 8.702], [-1.508, 4.818, 8.823], [-2.99, 10.93, 8.879], [-4.542, 4.839, 9.013], [1.558, 2.952, 9.532], [-1.478, 2.997, 9.563], [0.025, 9.114, 9.624], [-2.995, 9.128, 9.699], [1.569, 6.157, 9.772], [-1.567, 6.334, 9.833], [-3.146, 7.234, 9.874], [0.072, 7.18, 9.873], [3.042, 7.228, 10.123], [-6.136, 7.243, 10.146], [-3.037, 12.245, 10.124], [-4.611, 6.212, 10.261], [-4.583, 9.598, 10.679], [0.033, 3.256, 10.835], [-1.408, 9.116, 10.853], [-2.962, 3.236, 10.965], [1.609, 5.613, 11.569], [-1.634, 5.855, 11.643], [-2.949, 11.777, 11.929], [-4.671, 5.928, 12.109], [1.876, 7.68, 12.336], [-0.134, 4.609, 12.411], [2.964, 4.318, 12.612], [-1.314, 7.78, 12.722], [-3.019, 9.065, 12.751], [0.433, 1.574, 12.788], [-3.195, 4.625, 12.809], [-1.791, 10.835, 13.575], [-4.183, 7.564, 13.768], [-1.437, 3.083, 14.108], [0.701, 6.268, 14.251], [1.032, 3.564, 15.238], [0.614, 8.812, 15.256], [-6.272, 6.912, 15.282], [3.23, 6.646, 15.311], [-3.917, 10.04, 15.325], [-4.346, 5.354, 15.341], [-1.702, 5.688, 15.355], [-2.047, 8.455, 15.373], [-1.467, 3.097, 16.551], [0.785, 6.176, 16.601], [-4.162, 7.684, 16.994], [-1.862, 10.766, 16.995], [0.396, 1.558, 17.75], [2.677, 4.644, 17.756], [-3.361, 4.624, 17.781], [-1.105, 7.696, 17.77], [-0.327, 4.606, 18.573], [1.92, 7.728, 18.574], [-5.284, 6.156, 18.937], [-3.008, 9.23, 18.92]]}, "structure_relaxed_in_r2scan": {"lattice_angstrom": [[4.557, 6.128, 0.0], [-7.596, 6.128, 0.0], [1.805, 2.665, 35.315]], "species": ["Hf", "Hf", "Hf", "Hf", "Si", "Si", "Si", "Si", "Si", "Si", "Hf", "O", "O", "Hf", "Hf", "Hf", "Hf", "Hf", "O", "O", "O", "O", "O", "O", "O", "Ga", "O", "O", "Ga", "O", "O", "Ga", "Ga", "Ga", "Ga", "Ga", "Ga", "O", "O", "O", "O", "O", "O", "O", "O", "Ga", "Ga", "Ga", "Ga", "O", "O", "O", "O", "Ga", "Ga", "Ga", "Ga", "O", "O", "O", "O", "O", "O", "O", "O", "Ga", "Ga", "Ga", "Ga", "O", "O", "O", "O", "Ga", "Ga", "Ga", "Ga", "O", "O", "O", "O", "O", "O", "O", "O", "Ga", "Ga", "Ga", "Ga", "O", "O", "O", "O", "Ga", "Ga", "Ga", "Ga", "O", "O", "O", "O", "O", "O", "O", "O", "Ga", "Ga", "Ga", "Ga", "O", "O", "O", "O", "Ga", "Ga", "Ga", "Ga", "O", "O", "O", "O", "O", "O", "O", "O", "Ga", "Ga", "Ga", "Ga", "O", "O", "O", "O", "Ga", "Ga", "Ga", "Ga", "O", "O", "O", "O", "O", "O", "O", "O", "Ga", "Ga", "Ga", "Ga", "O", "O", "O", "O", "Ga", "Ga", "Ga", "Ga", "O", "O", "O", "O", "O", "O", "O", "O", "Ga", "Ga", "Ga", "Ga", "Ga", "Ga", "O", "O", "O", "O", "Ga", "Ga", "O", "O", "O", "O", "O", "O", "O", "O", "Hf", "Hf", "Hf", "Hf", "O", "Hf", "Hf", "Hf", "Hf", "Si", "Si", "Hf", "Hf", "Si", "Hf", "Si", "Si", "Hf", "Si", "Si", "Si", "Hf", "Hf", "Hf", "Hf", "Hf", "Hf", "Hf", "Hf", "Si", "Si"], "cartesian_positions_angstrom": [[-4.976, 9.092, -15.218], [-4.662, 3.97, -15.153], [-7.289, 6.103, -15.136], [-2.298, 6.983, -15.104], [-1.959, 4.209, -15.081], [2.172, 5.698, -15.025], [-0.055, 2.76, -15.042], [0.432, 7.346, -14.992], [-4.742, 6.598, -13.971], [-2.645, 9.473, -13.905], [0.026, 5.05, -13.094], [-1.665, 6.487, -12.959], [-0.036, 0.326, -12.908], [1.106, 1.978, -12.698], [3.124, 5.023, -12.529], [-3.03, 5.029, -12.517], [-0.568, 8.139, -12.606], [-6.065, 5.026, -12.31], [-1.412, 3.926, -11.857], [1.434, 3.866, -11.76], [-4.467, 3.766, -11.52], [0.032, 6.361, -10.97], [-6.066, 6.287, -10.661], [3.021, 6.085, -10.711], [-3.089, 6.046, -10.684], [-3.026, 9.575, -10.406], [0.037, 2.242, -10.054], [-1.536, 8.354, -10.065], [-1.476, 3.288, -10.146], [-4.501, 8.45, -9.957], [1.588, 8.405, -9.833], [1.558, 3.288, -9.96], [0.004, 9.318, -9.76], [1.49, 6.498, -9.687], [-1.514, 6.465, -9.678], [-4.523, 6.569, -9.52], [-0.03, 0.345, -9.512], [-1.464, 4.648, -8.862], [-3.017, 10.764, -8.767], [1.487, 4.688, -8.807], [-4.567, 4.666, -8.711], [-0.0, 6.741, -8.192], [-6.061, 6.752, -8.105], [3.065, 6.725, -8.12], [-3.033, 6.717, -8.125], [0.002, 4.865, -7.432], [3.065, 4.863, -7.418], [-1.535, 10.988, -7.4], [-3.046, 4.877, -7.381], [-1.492, 9.038, -7.146], [0.005, 2.932, -7.157], [-3.044, 2.937, -7.104], [-4.565, 9.069, -7.117], [-3.034, 8.075, -6.844], [-1.516, 1.935, -6.828], [0.01, 8.023, -6.812], [-6.075, 8.066, -6.795], [-3.033, 11.351, -6.236], [-4.564, 5.235, -6.232], [1.519, 5.213, -6.263], [-1.509, 5.209, -6.265], [0.002, 7.607, -5.027], [-1.518, 1.51, -5.035], [-3.035, 7.641, -5.043], [-6.08, 7.631, -5.018], [-3.038, 10.878, -4.484], [-4.557, 4.751, -4.484], [1.519, 4.751, -4.484], [-1.519, 4.751, -4.484], [0.0, 3.757, -4.196], [-4.557, 9.885, -4.196], [-3.038, 3.757, -4.196], [-1.519, 9.885, -4.196], [0.0, 1.848, -3.866], [-4.557, 7.976, -3.866], [1.519, 7.976, -3.866], [-1.519, 7.976, -3.866], [-3.038, 12.213, -3.178], [-4.557, 6.085, -3.178], [1.519, 6.085, -3.178], [-1.519, 6.085, -3.178], [0.0, 8.141, -2.462], [-1.519, 2.013, -2.462], [-3.038, 8.141, -2.462], [-6.076, 8.141, -2.462], [0.0, 6.251, -1.775], [3.038, 6.251, -1.775], [-3.038, 6.251, -1.775], [-6.076, 6.251, -1.775], [0.0, 4.341, -1.445], [3.038, 4.341, -1.445], [-3.038, 4.341, -1.445], [-1.519, 10.469, -1.445], [0.0, 9.476, -1.156], [-1.519, 3.348, -1.156], [-3.038, 9.476, -1.156], [1.519, 3.348, -1.156], [0.0, 0.476, -0.616], [-4.557, 6.604, -0.616], [1.519, 6.604, -0.616], [-1.519, 6.604, -0.616], [0.0, 9.008, 0.616], [-1.519, 2.88, 0.616], [-3.038, 9.008, 0.616], [1.519, 2.88, 0.616], [0.0, 0.008, 1.156], [-4.557, 6.136, 1.156], [1.519, 6.136, 1.156], [-1.519, 6.136, 1.156], [0.0, 5.143, 1.445], [3.038, 5.143, 1.445], [-3.038, 5.143, 1.445], [-6.076, 5.143, 1.445], [0.0, 3.233, 1.775], [-4.557, 9.361, 1.775], [-3.038, 3.233, 1.775], [-1.519, 9.361, 1.775], [0.0, 1.343, 2.462], [-4.557, 7.471, 2.462], [1.519, 7.471, 2.462], [-1.519, 7.471, 2.462], [0.0, 9.527, 3.178], [-1.519, 3.399, 3.178], [-3.038, 9.527, 3.178], [1.519, 3.399, 3.178], [0.0, 7.636, 3.866], [-1.519, 1.509, 3.866], [-3.038, 7.636, 3.866], [-6.076, 7.636, 3.866], [0.0, 5.727, 4.196], [3.038, 5.727, 4.196], [-3.038, 5.727, 4.196], [-6.076, 5.727, 4.196], [-4.557, 4.734, 4.484], [-1.519, 4.734, 4.484], [-3.038, 10.861, 4.484], [1.519, 4.734, 4.484], [-0.006, 1.83, 5.051], [-4.559, 7.969, 5.043], [1.522, 7.989, 5.045], [-1.515, 8.007, 5.029], [-4.55, 4.312, 6.296], [-1.541, 4.252, 6.251], [-3.022, 10.409, 6.266], [1.504, 4.227, 6.217], [-1.51, 7.599, 6.816], [1.519, 7.575, 6.831], [-0.011, 1.389, 6.834], [-4.56, 7.532, 6.834], [-3.013, 6.563, 7.123], [-0.002, 6.557, 7.12], [-6.082, 6.538, 7.194], [3.016, 6.532, 7.218], [-0.013, 4.602, 7.338], [3.034, 4.55, 7.354], [-3.037, 4.657, 7.428], [-1.514, 10.746, 7.457], [-4.608, 8.881, 8.104], [-1.464, 8.906, 8.155], [-0.039, 2.737, 8.142], [-3.022, 2.779, 8.194], [1.49, 4.766, 8.67], [-1.521, 4.847, 8.791], [-2.999, 10.922, 8.864], [-4.534, 4.864, 8.983], [1.558, 2.972, 9.546], [-1.482, 3.022, 9.57], [0.038, 9.125, 9.632], [-2.974, 9.151, 9.803], [1.564, 6.133, 9.796], [-1.561, 6.32, 9.889], [-3.123, 7.256, 9.828], [0.076, 7.173, 9.873], [3.033, 7.232, 10.079], [-6.123, 7.245, 10.054], [-3.034, 12.278, 10.084], [-4.588, 6.245, 10.257], [-4.59, 9.586, 10.689], [0.028, 3.344, 10.742], [-1.377, 9.164, 10.864], [-2.982, 3.226, 10.918], [1.632, 5.586, 11.564], [-1.695, 5.82, 11.66], [-2.94, 11.754, 11.862], [-4.659, 5.978, 12.106], [1.826, 7.659, 12.294], [-0.146, 4.605, 12.45], [3.014, 4.362, 12.66], [-1.231, 7.737, 12.831], [-3.039, 9.023, 12.716], [0.335, 1.439, 12.87], [-3.236, 4.599, 12.867], [-1.767, 10.79, 13.513], [-4.164, 7.563, 13.756], [-1.464, 3.051, 14.134], [0.682, 6.279, 14.249], [1.055, 3.507, 15.208], [0.617, 8.761, 15.317], [-6.263, 6.858, 15.284], [3.233, 6.616, 15.329], [-3.904, 10.011, 15.36], [-4.344, 5.324, 15.335], [-1.685, 5.662, 15.377], [-2.04, 8.421, 15.399], [-1.454, 3.06, 16.588], [0.795, 6.147, 16.619], [-4.152, 7.677, 17.007], [-1.852, 10.726, 17.034], [0.409, 1.504, 17.763], [2.698, 4.617, 17.77], [-3.348, 4.59, 17.792], [-1.094, 7.672, 17.792], [-0.32, 4.582, 18.605], [1.933, 7.694, 18.598], [-5.263, 6.13, 18.971], [-2.993, 9.201, 18.946]]}}], "notes_on_the_results": {"notes": ["in cell 1 one or more of the contact's atoms have at least four O neighbours, as in their oxide, which the mixed layer's thickness can miss; the barrier is that of this reacted interface", "in cell 1 the two interfaces together hold much more O than the semiconductor's formula gives, as the search could add and remove atoms; a real contact with less O to draw on could have another barrier", "at electron barriers under 0.31 eV the Fermi level is inside r²SCAN's own conduction band, whose electrons may hold the barrier up", "a negative interface energy may mean that the two crystals gain by reacting, or may come from where a free chemical potential was put in its range. The barrier is that of the arrangements found, and another search could give a different one", "the search could add or remove atoms at the chemical potentials given, as if from a reservoir, and the interface energy includes what that gained; had the two crystals been their only source, with pure elements left over, the same cells would give 0.30 J/m², or less if those elements reacted in turn", "the valence edge is the highest level on the k-mesh, without spin–orbit coupling, so the gap and the hole barrier may be a little over this method's converged values"]}, "run_times": ["structure search with the learned potential PET-MAD (216 atoms): 725 s on 16 vCPUs (Intel Xeon).", "r²SCAN relaxation (216 atoms): 488 s on 16 vCPUs (Intel Xeon).", "r²SCAN single point (216 atoms): 4,047 s on 16 vCPUs (AMD EPYC)."]}